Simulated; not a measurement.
{"material": "amorphous Si₇₇P₂₃ oxide", "nominal_atomic_percent": {"O": 67.9, "P": 7.38, "Si": 24.72}, "how_its_cells_were_made": "The learned potential PET-MAD-S 1.6 cooled 6 melts of about 102 atoms (starting temperature 4200 to 4500 K) at 92 to 99 K/ps, with its pressure corrected to DFT's, to 45% of their starting temperature, and then to 300 K in a few ps. VASP, in r²SCAN+rVV10 without spin, then relaxed each glass's atoms and volume at 0 K. Springs kept the hot anions from pairing. So fast a quench leaves more disorder than a real glass has, and the composition may really crystallise or unmix.", "cell": "Number 6 of 6. One cell's values scatter about the glass's.", "atoms_in_the_cell": {"O": 70, "P": 8, "Si": 25}, "structure": {"method": "A learned potential's quench, last relaxed in r²SCAN+rVV10 by our DFT code.", "cubic_cell_side_angstrom": 11.267, "positions_angstrom": {"O": [[1.62, 10.54, 0.05], [9.42, 10.02, 4.88], [0.46, 2.73, 10.28], [7.98, 5.98, 6.27], [0.49, 6.09, 5.62], [0.65, 9.15, 9.36], [3.14, 6.69, 1.44], [5.53, 7.21, 6.08], [7.15, 10.69, 8.18], [9.72, 3.83, 6.62], [3.94, 8.59, 11.23], [3.79, 8.94, 8.67], [4.95, 2.68, 5.55], [4.28, 0.08, 1.35], [10.17, 7.49, 4.6], [7.57, 4.19, 8.11], [9.8, 1.16, 6.09], [7.52, 8.2, 7.56], [6.71, 1.71, 3.81], [4.84, 0.09, 3.96], [5.12, 4.19, 7.67], [2.22, 1.74, 5.32], [5.99, 3.84, 9.93], [10.48, 6.64, 2.26], [9.53, 1.59, 11.11], [0.65, 2.29, 7.2], [7.98, 6.11, 2.05], [8.84, 8.47, 2.66], [1.26, 8.06, 0.22], [0.46, 2.24, 3.52], [4.0, 2.31, 2.79], [2.36, 0.33, 3.16], [10.54, 9.63, 0.13], [3.21, 2.27, 7.46], [8.09, 10.09, 0.53], [6.12, 6.17, 8.88], [3.12, 1.67, 10.93], [7.43, 3.53, 5.54], [0.45, 11.17, 4.84], [1.39, 6.7, 3.4], [7.18, 10.52, 3.37], [0.66, 3.88, 1.47], [5.75, 4.13, 3.53], [9.81, 4.18, 11.23], [2.84, 4.19, 9.27], [7.62, 8.17, 4.95], [10.83, 4.69, 3.8], [5.63, 1.6, 11.23], [5.84, 1.66, 7.79], [2.02, 4.06, 6.18], [4.61, 10.83, 7.11], [2.84, 6.61, 10.0], [4.57, 10.94, 10.19], [9.6, 2.88, 2.22], [3.38, 8.84, 6.04], [3.89, 7.23, 3.96], [0.84, 5.31, 10.47], [9.1, 7.66, 0.37], [6.18, 8.89, 9.8], [3.13, 6.28, 6.29], [3.26, 4.79, 3.08], [0.05, 0.34, 9.29], [6.67, 0.14, 5.7], [10.77, 10.2, 7.14], [2.02, 10.59, 7.62], [9.72, 2.16, 8.58], [8.83, 9.06, 9.62], [4.95, 4.0, 1.05], [7.47, 3.15, 0.73], [1.32, 5.86, 8.12]], "P": [[9.05, 7.09, 1.91], [2.01, 2.6, 6.56], [2.04, 5.39, 9.45], [6.2, 4.73, 8.7], [0.77, 9.43, 10.92], [6.42, 0.2, 4.15], [4.26, 0.82, 11.21], [9.02, 9.18, 11.19]], "Si": [[2.89, 6.37, 3.0], [6.09, 0.16, 7.23], [6.0, 3.18, 0.13], [9.05, 2.92, 0.7], [6.23, 3.05, 4.61], [8.2, 4.44, 6.62], [1.68, 5.67, 6.53], [11.01, 3.48, 2.77], [10.39, 10.93, 5.73], [4.46, 3.84, 2.58], [11.16, 6.32, 3.98], [4.64, 9.32, 9.99], [7.13, 7.36, 6.24], [4.02, 7.41, 5.56], [3.87, 0.71, 2.79], [1.3, 1.04, 4.12], [9.01, 8.57, 4.27], [3.41, 9.78, 7.34], [7.4, 9.19, 8.8], [10.58, 1.66, 9.87], [4.79, 2.7, 7.16], [0.57, 10.42, 8.33], [2.8, 7.48, 0.12], [0.16, 4.03, 11.2], [10.23, 2.37, 7.08]]}}, "density": {"method": "The volume that VASP's r²SCAN+rVV10 gave after the learned potential's quench.", "known_error": "It was 4% from the measured density (root mean square) in 45 oxide glasses and dense films.", "g_per_cm3": 2.4}, "thermal_conductivity": {"method": "Calculated by the harmonic theory of Allen and Feldman, in r²SCAN+rVV10 without spin, by our plane-wave PAW DFT code. That relaxed the cell's atoms again at its volume, to 0.003 eV/Å, and found its force constants by perturbation theory, at 500 eV and Γ. They were interpolated to 4×4×4 wavevectors, with the long-ranged forces of the Born charges. A mode's diffusivity sums its couplings to the others by the heat flux, and we gave that sum's delta function a Gaussian's standard deviation of 1.5 meV, which is four spacings of the lower half of the modes. The modes have Bose–Einstein statistics, and the structure is frozen at every temperature. Anharmonicity, the long free paths of sound waves, any electrons' heat and a film's interfaces are left out.", "known_error": "It usually reads low, and it failed its check on films. For about 55 bulk oxide glasses at room temperature, it gave a median 0.8 of the measured value, and 0.65 to 1.1 for eight in ten. About a quarter of those were measured as diffusivities, which we multiplied by our own heat capacities. For 19 oxide and nitride films the median was 0.8 too, but that range was 0.5 to 1.6, and it predicted the changes between one laboratory's films no better than assuming none. In–Zn and In–Ga–Zn oxides read 0.45 to 0.75, and no oxide of Hf or Zr could be checked. Other temperatures are nearly unchecked, and the cold values can be much lower still, as Si₃N₄'s was at 100 K.", "at_300_k_w_per_m_k": 0.89, "along_x_y_and_z_at_300_k_w_per_m_k": [0.79, 0.806, 1.07], "by_temperature_w_per_m_k": {"100 K": 0.444, "150 K": 0.612, "200 K": 0.733, "250 K": 0.822, "300 K": 0.89, "400 K": 0.985, "500 K": 1.05, "600 K": 1.09}}, "dielectric_response": {"method": "Perturbation theory in r²SCAN+rVV10 by our DFT code, on a shifted 2×2×2 mesh, with the ions' part from the harmonic modes at Γ. One soft mode can dominate that part in a cell.", "known_error": "These weren't themselves checked against measurements. In 356 oxide cells both constants were a median 2% above those of a method in VASP, whose static constant erred by about 25% against measured oxides. That one was 1.6 to 1.8 times too high for five of nine films with much La or Zr, and only 0.4 to 0.6 of the four highest measured constants, those of Nb₂O₅, SrTa₂O₆, LaLuO₃ and a bismuth borate.", "electronic_dielectric_constant": 2.25, "static_dielectric_constant": 4.28, "mean_born_charges_e": {"O": -1.57, "P": 3.42, "Si": 3.31}}, "run_times": ["r²SCAN+rVV10 relaxation, perturbation theory with a field and Allen–Feldman sums in our DFT code (103 atoms): 441 s on 16 vCPUs (AMD EPYC)."]}